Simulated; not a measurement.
{"formula": "CrCmO4Cl", "space_group": "C2/m", "property": "relaxed structure and formation energy", "method": {"name": "r²SCAN", "program": "dft", "known_error": "On compounds of Pa to Cm in our tests, with or without rVV10, it missed over 50 measured formation enthalpies by 0.07 to 0.08 eV per atom and 147 volumes by 2.2% on average."}, "notes": ["DFT took every step of the relaxation. No distortion of lower symmetry was looked for, except any that an order of spins or orbitals brings, so the crystal may be unstable against one.", "The values with spin–orbit coupling rest on a further run, with no atom moved and the spins started along c. All the others leave it out. With Pa to Cm we haven't tested the coupling's effect on the formation energy against measurement, and it can differ much between functionals and between programs.", "The hull is built from a list of measured and predicted phases of these elements, in the same method. Most of those were relaxed by a learned potential and then loosely by DFT, which in a few left the potential's cell as it was.", "In our tests the cohesive energies of 22 transition metals missed by 0.4 eV per atom on average, and a compound carries its elements' errors in proportion.", "In our tests the cohesive energies of Th to Cm missed by up to 1 eV per atom.", "The density takes Cm's mass number as 247.", "A label such as O1 counts that element's sites, in the structure's order.", "Our list of phases has no other structure of this formula, so none was compared.", "Nearly all the compounds of Cm from which the hull is built are copies of like elements' compounds, so a missing competing phase is likelier than usual.", "Curium has no stable isotope, so this crystal is radioactive.", "The gap in r²SCAN is typically 20 to 30% too narrow, by our tests.", "With spin–orbit coupling a gap in r²SCAN is usually too narrow, so it needn't be nearer the real one than the gap without.", "r²SCAN can choose the wrong magnetic order, or give one to a crystal that really has none."], "structure": {"cell": {"a": 10.086, "b": 7.274, "c": 6.717, "beta": 104.93}, "sites": [["Cr", "4i", 0.1377, 0, 0.2665], ["Cm", "4i", 0.2752, 0, 0.8792], ["Cl", "4i", 0.4821, 0, 0.2397], ["O", "4i", 0.0266, 0, 0.7656], ["O", "4i", 0.2136, 0, 0.5095], ["O", "8j", 0.1858, 0.1792, 0.1461]], "relaxed_in": "r²SCAN", "before_relaxation": {"source": "a guess, made by putting other elements into another crystal's structure, with its cell estimated from like compounds, by learned potentials and a fit to DFT's volumes", "space_group": "C2/m", "cell": {"a": 10.11, "b": 7.321, "c": 6.726, "beta": 104.85}, "sites": [["Cr", "4i", 0.1389, 0, 0.2662], ["Cm", "4i", 0.2756, 0, 0.8807], ["Cl", "4i", 0.4833, 0, 0.2381], ["O", "4i", 0.0255, 0, 0.7662], ["O", "4i", 0.214, 0, 0.5093], ["O", "8j", 0.1876, 0.1778, 0.1457]]}}, "values": {"formation_energy_eV_per_atom": -2.463, "energy_above_hull_meV_per_atom": 0, "cohesive_energy_eV_per_atom": 5.31, "band_gap_eV": 1.73, "gap_is_direct": false, "least_direct_gap_eV": 1.98, "density_g_per_cm3": 5.56, "volume_Å3_per_atom": 17.01, "magnetic_order": "antiferromagnetic", "kind_of_order_is_decided_in_this_method": true, "net_moment_μB_per_formula_unit": 0.0, "formation_energy_with_spin_orbit_eV_per_atom": -2.453, "band_gap_with_spin_orbit_eV": 1.62, "dimensions_of_bonding": 3, "is_polar": false, "nearest_neighbours_Å": {"Cr–O": 1.61, "Cm–O": 2.38, "Cm–Cl": 2.76}, "neighbours": {"Cr": "4 O (1 at 1.61, 1 at 1.62 and 2 at 1.67 Å) [CrO₄ tetrahedron, angles 103 to 112°]", "Cm": "6 O at 2.38 to 2.56 Å and 2 Cl at 2.76 Å [distorted CmO₆Cl₂ triangular dodecahedron]", "Cl": "2 Cm at 2.76 Å (106° apart)", "O1": "1 Cr at 1.62 Å and 1 Cm at 2.43 Å", "O2": "1 Cr at 1.61 Å and 1 Cm at 2.40 Å", "O3": "1 Cr at 1.67 Å and 2 Cm at 2.38 and 2.56 Å"}, "shortest_distances_of_other_pairs_Å": {"Cr–Cm": 3.25, "Cr–Cr": 3.93}, "lowest_mixture_of_other_formulas": [{"formula": "Cr3Cm2O12", "space_group": "Fddd", "share_of_atoms": 0.809, "formation_energy_eV_per_atom": -2.402, "structure_is_by_analogy": true}, {"formula": "CmCl3", "space_group": "P6_3/m", "share_of_atoms": 0.191, "formation_energy_eV_per_atom": -2.553}], "energy_above_that_mixture_meV_per_atom": -32}, "notes_on_the_results": {"notes": ["Through its 4 O, Cr shares an edge with 1 Cm, and corners with 4 Cm. Through its 2 Cl and 6 O, Cm shares edges with 1 Cr and 3 Cm, and corners with 4 Cr.", "The formation energy is relative to antiferromagnetic bcc Cr, antiferromagnetic distorted double hcp Cm, Cl₂ molecules and O₂ molecules.", "The relaxed crystal is itself among the listed phases, one built by analogy with a form of NdCrClO₄.", "The band gap is indirect, from the zone-boundary point k = (0.5, 0.5, 0) to the zone-boundary point k = (0, 0, 0.5). The least direct gap lies at the zone-boundary point k = (0.5, 0.5, 0). Here k is in the reciprocal axes of the conventional cell."]}, "run_times": {"relaxation_and_ground_state": ["r²SCAN single point, 13 runs (spin-polarised): from 14 s (14 atoms, 24 k-points, light settings) to 62 s (28 atoms, 16 k-points, light settings) on 4 vCPUs, summing to 6.4 min.", "r²SCAN single point, 6 runs (spin-polarised): from 22 s (28 atoms, 18 k-points, light settings) to 69 s (14 atoms, 180 k-points) on 16 vCPUs (Intel Xeon), summing to 4.5 min.", "r²SCAN relaxation (14 atoms, 48 k-points, spin-polarised, 6 steps): 45 s on 16 vCPUs (Intel Xeon).", "r²SCAN single point with band energies, 3 runs (14 atoms, 180 k-points, spin-polarised): from 77 s (bands at 15 k-points) to 2.1 min (bands at 107 k-points) on 16 vCPUs (Intel Xeon), summing to 4.8 min.", "r²SCAN single point with band energies (14 atoms, 24 k-points, bands at 12 k-points, spin-polarised): 35 s on 4 vCPUs (AMD EPYC).", "r²SCAN+SOC single point with band energies, 2 runs (14 atoms, 24 k-points): 78 s (bands at 12 k-points) and 11 min (with a search for the band edges over many further k-points) on 16 vCPUs (Intel Xeon).", "Together these used 6.3 vCPU-hours."]}}